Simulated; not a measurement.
{"formula": "PuH2I3", "space_group": "P-1", "property": "relaxed structure and formation energy", "method": {"name": "r²SCAN+rVV10", "program": "dft", "known_error": "On molecular and organic crystals with hydrogen in our tests, none with a Hubbard U, it put 14 formation energies 0.1 eV per atom below their measured enthalpies, and made volumes 5% too small, on average. Its competing phases and elements may have used any of our builds."}, "notes": ["A learned potential took the relaxation's first steps, and DFT finished it. No distortion of lower symmetry was looked for, except any that an order of spins or orbitals brings, so the crystal may be unstable against one.", "The values with spin–orbit coupling rest on a further run, with no atom moved and the spins started along c. All the others leave it out. With Pa to Cm we haven't tested the coupling's effect on the formation energy against measurement, and it can differ much between functionals and between programs.", "In our tests the cohesive energies of Th to Cm missed by up to 1 eV per atom.", "The density takes Pu's mass number as 244.", "The formation energy leaves out zero-point energy, which matters with so much hydrogen.", "A label such as Pu1 counts that element's sites, in the structure's order.", "Our list of phases has no other structure of this formula, so none was compared.", "A partly filled 5f shell has several states in r²SCAN, and a calculation can end in one that is up to 0.1 eV per atom above the lowest, with another gap and another ranking of the magnetic orders.", "The moments on plutonium are the spins alone, without the orbital moment, which opposes the spin and is usually as large or larger. The real moments on plutonium, and their order, may be quite different, or they may vanish. With five 5f electrons plutonium's real moment is about 1 μB at most, and with six it is zero, so a larger spin here doesn't mean a larger real moment.", "Plutonium has no stable isotope, so this crystal is radioactive.", "With spin–orbit coupling a gap in r²SCAN+rVV10 is usually too narrow, so it needn't be nearer the real one than the gap without.", "r²SCAN+rVV10 can choose the wrong magnetic order, or give one to a crystal that really has none."], "caution": "Some of these results are doubtful; see the notes after them.", "values": {"formation_energy_eV_per_atom": -0.901, "energy_above_hull_meV_per_atom": 50, "cohesive_energy_eV_per_atom": 3.02, "band_gap_eV": 0.82, "gap_is_direct": true, "least_direct_gap_eV": 0.82, "density_g_per_cm3": 4.96, "volume_Å3_per_atom": 34.99, "magnetic_order": "ferromagnetic", "kind_of_order_is_decided_in_this_method": false, "net_moment_μB_per_formula_unit": 5.0, "formation_energy_with_spin_orbit_eV_per_atom": -0.874, "band_gap_with_spin_orbit_eV": 0.71, "dimensions_of_bonding": 1, "is_polar": false, "nearest_neighbours_Å": {"H–H": 0.75, "Pu–I": 3.1}, "neighbours": {"Pu1 and Pu2": "6 I at 3.10 to 3.11 Å [PuI₆ octahedron, angles 82 to 98°]", "H1 and H2": "1 H at 0.75 Å", "I1, I2 and I3": "2 Pu at 3.10 to 3.11 Å (79 to 80° apart)"}, "shortest_distances_of_other_pairs_Å": {"Pu–Pu": 3.98}, "lowest_mixture_of_other_formulas": [{"formula": "PuI3", "space_group": "Cmcm", "share_of_atoms": 0.667, "formation_energy_eV_per_atom": -1.423, "structure_is_from": "the Materials Project"}, {"formula": "H2", "space_group": "I4/mmm", "share_of_atoms": 0.333, "formation_energy_eV_per_atom": -0.004, "structure_is_from": "the Materials Project"}], "energy_above_that_mixture_meV_per_atom": 50}, "structure": {"cell": {"a": 7.957, "b": 8.042, "c": 9.241, "alpha": 98.44, "beta": 126.5, "gamma": 105.71}, "sites": [["Pu", "1a", 0, 0, 0], ["Pu", "1d", 0.5, 0, 0], ["H", "2i", -0.0674, 0.3781, 0.6251], ["H", "2i", 0.0312, 0.3891, 0.7254], ["I", "2i", -0.0352, 0.8405, 0.6513], ["I", "2i", 0.3255, 0.8085, 0.1858], ["I", "2i", 0.4503, 0.3353, 0.1573]], "relaxed_in": "r²SCAN+rVV10", "before_relaxation": {"source": "a calculated one from the Alexandria database", "space_group": "P-1", "cell": {"a": 7.856, "b": 8.462, "c": 8.581, "alpha": 107.38, "beta": 110, "gamma": 99.99}, "sites": [["Pu", "1a", 0, 0, 0], ["Pu", "1d", 0.5, 0, 0], ["H", "2i", 0.1065, 0.4333, 0.7203], ["H", "2i", 0.1533, 0.4444, 0.8171], ["I", "2i", 0.1056, 0.8666, 0.6792], ["I", "2i", 0.2867, 0.831, 0.1833], ["I", "2i", 0.3655, 0.3116, 0.1538]]}}, "notes_on_the_results": {"notes": ["The hull is built from a list of measured and predicted phases of these elements, in the same method. Most of those were relaxed by a learned potential and then loosely by DFT, which in a few left the potential's cell as it was. Where a further search of such a phase's structure and magnetic order ended lower and lowers the hull, that result counts.", "Another state ties with parallel spins, which are shown by convention.", "The crystal's relaxation moved far from the starting structure.", "Through its 6 I, each Pu shares faces with 2 Pu.", "The strongest bonds, judged by their lengths, form chains and separate H₂ groups, and the shortest contact between those is H–I at 3.46 Å.", "Without a learned potential's first steps, DFT ends in a similar structure, which isn't clearly lower.", "The formation energy is relative to distorted δ-Pu (not its usual form, antiferromagnetic in r²SCAN+rVV10, unlike the real metal), H₂ molecules and solid I₂.", "The magnetic order is undecided, since the lowest states are too close to rank with confidence.", "The band gap is direct, at Γ. Both edges of the gap belong to the majority spin. The conduction bands are as low at the zone-boundary point k = (0, 0.5, 0), to within 0.01 eV. r²SCAN puts the filled 5f levels of plutonium too high and the empty ones too low, so the real gap may be much wider than r²SCAN's, as it was by 1.5 to 2 eV in our tests of three dioxides. Here k is in the reciprocal axes of the conventional cell.", "Spin–orbit coupling changes the gap by at most a third, and on average narrows the direct gaps by under a third of the least one, so the bands are taken not to be inverted by it."]}, "run_times": {"relaxation_and_ground_state": ["The learned potential PET-OMat, first guess at the structure, which DFT may not use (12 atoms): 20 s on 4 vCPUs (AMD EPYC).", "r²SCAN+rVV10 single point, 33 runs (spin-polarised): from 23 s (12 atoms, 48 k-points, light settings) to 17 min (24 atoms, 32 k-points, light settings) on 16 vCPUs, summing to 74 min.", "r²SCAN+rVV10 relaxation, unconverged (12 atoms, 36 k-points, spin-polarised, 30 steps): 60 min on 16 vCPUs (Intel Xeon).", "r²SCAN+rVV10 relaxation, unconverged, 2 runs (12 atoms, 48 k-points, spin-polarised): 54 min (30 steps) and 73 min (40 steps) on 32 vCPUs (Intel Xeon).", "r²SCAN+rVV10 relaxation, with its SCF unconverged, 5 runs (spin-polarised): from 3.1 min (12 atoms, 3×3×3 k-mesh) to 50 min (12 atoms, 48 k-points, 23 steps) on 16 vCPUs (Intel Xeon), summing to 95 min.", "r²SCAN+rVV10 relaxation, 7 runs (spin-polarised): from 6.8 min (12 atoms, 120 k-points, 2 steps) to 1.7 h (12 atoms, 48 k-points, 38 steps) on 16 vCPUs (Intel Xeon), summing to 3.1 h.", "r²SCAN+rVV10 relaxation (24 atoms, 60 k-points, spin-polarised, 2 steps): 23 min on 32 vCPUs (Intel Xeon).", "r²SCAN+rVV10 single point with band energies, 3 runs (12 atoms, spin-polarised): from 1.9 min (120 k-points, bands at 180 k-points) to 5.1 min (120 k-points, bands at 30 k-points) on 16 vCPUs, summing to 12 min.", "r²SCAN+rVV10+SOC single point with band energies, 2 runs (12 atoms, 36 k-points): 12 min (bands at 17 k-points) and 37 min (with a search for the band edges over many further k-points) on 16 vCPUs (Intel Xeon).", "Together these used 207 vCPU-hours."]}}